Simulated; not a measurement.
{"formula": "Mn2FeAuN", "space_group": "P4/mmm", "property": "plasma frequency and Fermi velocity", "method": {"name": "r²SCAN", "program": "The DFT code and BoltzTraP2 26.3.1", "known_error": "In our tests on 28 metals, its plasma frequencies missed the measured ones by 13% in the median and were mostly too high, most of all in the magnets Fe and FeSn, at 1.7 and 2.6 times the measured."}, "notes": ["BoltzTraP2 interpolated the bands from 729 irreducible k-points. The sums over the Fermi surface are at 300 K, without spin–orbit coupling. The plasma frequency is Drude's, unscreened. All electrons are taken to have one mean free path λ, which isn't calculated. Correlations that make electrons heavier are left out.", "These are the figures of the magnetic order that is given, and can change much with that order.", "The remaining notes are on the crystal's structure and ground state.", "r²SCAN can give a metal moments that are too large, or that the real one lacks, and can choose the wrong order.", "r²SCAN's large moments on Mn made several metals' volumes over 5% too large in our tests.", "r²SCAN puts the magnetic metals Cr, Fe and Co too low in energy beside many of their compounds, so this crystal's energy above the hull may be too high."], "structure": {"cell": {"a": 4.058, "c": 3.793}, "sites": [["Mn", "2e", 0, 0.5, 0.5], ["Fe", "1a", 0, 0, 0], ["Au", "1c", 0.5, 0.5, 0], ["N", "1b", 0, 0, 0.5]], "relaxed_in": "r²SCAN", "starting_structure": "a calculated one from the Alexandria database"}, "values": {"plasma_frequency_eV": 3.35, "rms_fermi_velocity_1e5_m_per_s": 4.18, "resistivity_times_mean_free_path_1e-16_ohm_m2": 20.6, "lowest_plasma_frequency_eV": 3.22, "highest_plasma_frequency_eV": 3.42, "resistivity_times_mean_free_path_along_best_axis_1e-16_ohm_m2": 19.6, "resistivity_times_mean_free_path_along_worst_axis_1e-16_ohm_m2": 23.0, "spin_polarisation_of_current_percent": 36}, "ground_state": {"method": "r²SCAN", "program": "dft", "energy_above_hull_meV_per_atom": 27, "magnetic_order": "ferromagnetic"}, "notes_on_the_results": {"notes": ["The plasma frequency is 3.42 eV in the ab plane and 3.22 along c, with a root mean square of 3.35.", "The resistivity times λ is 19.6 × 10⁻¹⁶ Ω m² in the ab plane and 23.0 along c, with a harmonic mean of 20.6.", "The mean plasma frequency is 2.76 eV for the majority spin and 1.89 eV for the minority spin, which add in squares. In these sums the two spins have 0.11 and 0.19 states per eV and atom, with root-mean-square velocities of 5.67 and 2.97 × 10⁵ m/s. With one relaxation time, the current's spin polarisation is 36%, in favour of the majority spin."]}, "run_times": {"this_property": ["r²SCAN single point with band energies (5 atoms, 1,728 k-points, bands at 120 k-points, spin-polarised): 25 s on 4 vCPUs (AMD EPYC).", "r²SCAN single point with band energies, 4 runs (5 atoms, 1,728 k-points, spin-polarised): from 13 s (bands at 729 k-points) to 16 s (bands at 320 k-points) on 16 vCPUs (AMD EPYC), summing to 57 s.", "BoltzTraP2, band interpolation and Boltzmann transport, 3 runs (5 atoms, 7 bands): from 9 s (120 irreducible k-points) to 13 s (729 irreducible k-points) on 4 vCPUs (Intel Xeon), summing to 31 s.", "Together these used 19 vCPU-minutes."]}}